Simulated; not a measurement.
{"material": "amorphous SiO₂/largely crystalline HfO₂ with an oxide layer of 50% Ca and 50% Na", "family": "dipole layers between amorphous silica and largely crystalline hafnia", "design": {"dopant": "Na", "codopant": "Ca", "share": 50}, "added_cations_1e14_per_cm2": {"Ca": 3.63, "Na": 3.63}, "method": "Learned potentials made this structure. NEP89 quenched the two films, and PET-MAD relaxed them, and then, with every mass set to 25 u, melted the middle of the stack at 5000 K, held it at 3200 K for 4.5 ps, cooled it to 1400 K in 9 ps and then to 100 K, and relaxed it. r²SCAN at 500 eV (PAW, Γ point, dipole correction) then relaxed it for up to 12 steps, towards 0.12 eV/Å. Atoms tagged 0 stayed where the potentials put them, and those tagged 2 moved as one body. The undoped stacks' and crystalline oxides' values were calculated beforehand in the DFT code, with the same PAW files. A threshold shift is the vacuum step of a blank, which is the same stack with a layer of HfO₂, less this stack's.", "check_against_measurements": "This method missed its check: for six elements, differences between mean shifts were 0.32 V off, where 0.25 was allowed and predicting no change gives 0.44. That supports a large change's direction, and not its size. The other quantities are unchecked. No measured shift was compared for Ca. No measured shift was compared for Na.", "limits": "There is no silicon channel, gate metal or fixed charge, and the layer was put at the interface by hand. The potentials have no explicit long-range electrostatics. PET-MAD's energies favour large dipoles more than r²SCAN's do, so it probably exaggerates differences between layers. The slab's free faces can set its gap. The melt's height is fixed by an assumed volume for each oxide, which the added thickness mostly repeats.", "note": "This is one small glass. Its step scatters from glass to glass by 0.6 to 1.2 V, depending on the layer, so only the mean of many is a prediction. A state's shares are as the DFT code divides it among the atoms, and another division would give other shares.", "zero_of_the_shifts": "The blank only adds HfO₂ to HfO₂, which should shift nothing, yet its vacuum step lies 0.26 ± 0.05 V from that of the stack with no layer, for an unknown cause. So the zero of these shifts is unsure by about that much, and those from the blank were mostly more negative than the measured ones.", "threshold_shift_of_all_cells_V": {"mean": -1.185, "standard_error": 0.087, "cells": 128, "mean_from_the_stack_with_no_layer": -0.92}, "r2SCAN": {"vacuum_step_hafnia_less_silica_eV": -0.958, "slab_gap_eV": 4.304, "highest_filled_state_shares": {"O": 0.93, "Si": 0.05, "Hf": 0.0, "Ca": 0.0, "Na": 0.01}, "lowest_empty_state_shares": {"O": 0.39, "Si": 0.0, "Hf": 0.61, "Ca": 0.0, "Na": 0.0}, "threshold_shift_V": -0.966, "largest_force_left_eV_per_angstrom": 0.069, "dopants": {"Ca": {"effective_coordination_number": 5.26, "oxygen_bond_angstrom": 2.364, "share_of_its_oxygens_on_Si": 0.5, "share_of_its_oxygens_on_Hf": 0.67}, "Na": {"effective_coordination_number": 3.8, "oxygen_bond_angstrom": 2.322, "share_of_its_oxygens_on_Si": 0.69, "share_of_its_oxygens_on_Hf": 0.38}}, "Si_O_Si_bridges": 43, "oxygens_on_one_Si": 10, "O_O_bonds": 0}, "structure_from_the_learned_potentials": {"cell_angstrom": [10.5, 10.5, 28.0], "elements": "O O O O O Si O Si O O O O Si O Si O Si O Si O O O O Si O Si Si Si O Si O O O Si O Si Si O Si Si O O Si O O Si O Si O O O O O O O Si Si O O O O Si O O O O O O Si O O Si O O O O Hf O Hf Hf Hf Hf O O O O O O O Hf O O O O O O Hf O Hf Hf O O O O O O Hf O O O O Hf O Hf O O O Hf O Hf O O O O Hf O O O O O Hf Hf Hf O O Hf Hf O O Hf O Hf Hf Hf Ca O Na Ca O Na O Ca O Na O Na Ca O", "tags": "11101000101010011001111111101001000111111101001000110011101000000100001011211122222121222121112122121111212211212121222222112212221211111211211211111111111111", "positions_angstrom": [[4.123, 1.774, 10.393], [2.49, 7.477, 9.689], [4.935, 5.43, 13.976], [7.817, 4.798, 7.935], [8.315, 4.491, 12.783], [1.522, 1.25, 6.184], [5.402, 3.393, 7.678], [4.64, 0.647, 6.315], [5.544, 9.667, 14.772], [2.52, 8.545, 5.364], [3.867, 4.911, 9.646], [1.077, 5.396, 6.665], [4.53, 0.477, 9.457], [9.558, 6.74, 7.896], [8.636, 4.002, 6.779], [9.475, 0.963, 9.139], [3.704, 6.454, 10.206], [3.071, 0.876, 6.07], [10.462, 2.067, 8.538], [4.994, 7.345, 9.882], [0.473, 8.484, 13.766], [7.575, 6.966, 9.428], [4.07, 1.036, 13.049], [9.453, 5.064, 11.854], [7.472, 2.156, 10.454], [9.777, 7.442, 13.88], [5.365, 0.605, 13.997], [1.106, 8.886, 6.081], [6.318, 5.756, 11.442], [4.436, 5.568, 5.683], [0.708, 10.421, 5.621], [0.668, 2.896, 9.746], [4.964, 9.688, 5.682], [10.241, 6.297, 6.477], [1.336, 2.779, 5.579], [6.753, 9.914, 11.466], [3.692, 5.126, 12.995], [6.658, 8.298, 11.656], [3.574, 2.11, 11.905], [8.675, 1.202, 10.55], [3.346, 6.208, 11.785], [9.314, 5.2, 10.209], [2.011, 4.146, 6.211], [8.309, 10.189, 11.092], [1.316, 8.785, 7.708], [4.153, 4.334, 8.163], [1.958, 2.064, 11.938], [5.995, 3.208, 6.154], [0.04, 7.7, 5.699], [4.352, 5.691, 7.304], [9.854, 6.563, 12.443], [8.322, 8.24, 13.924], [7.597, 3.036, 6.048], [9.241, 5.176, 5.809], [3.13, 10.09, 9.425], [0.592, 2.684, 11.341], [6.441, 7.057, 10.574], [9.753, 3.099, 7.52], [7.664, 8.037, 16.668], [5.626, 4.54, 5.289], [3.855, 8.33, 7.603], [4.02, 8.399, 5.973], [4.667, 7.1, 5.237], [5.421, 1.825, 5.55], [1.115, 1.322, 7.729], [5.688, 10.23, 10.286], [2.792, 3.655, 7.564], [5.012, 0.698, 7.9], [2.661, 8.774, 8.625], [3.067, 4.83, 5.169], [4.088, 3.598, 12.339], [8.626, 5.834, 8.865], [5.571, 1.733, 15.133], [5.643, 5.446, 19.114], [2.157, 1.918, 22.83], [2.408, 4.909, 13.928], [2.185, 6.764, 17.588], [2.146, 8.155, 19.079], [7.407, 8.316, 22.403], [2.155, 5.73, 21.308], [0.406, 8.317, 22.405], [0.407, 3.066, 22.405], [7.407, 6.843, 21.015], [10.296, 2.699, 17.626], [0.406, 9.568, 20.82], [1.851, 2.493, 15.677], [0.407, 1.594, 21.015], [5.658, 7.171, 22.829], [0.407, 4.317, 20.822], [7.486, 9.484, 15.301], [9.154, 9.61, 22.776], [3.59, 8.049, 16.996], [2.173, 5.481, 19.212], [5.646, 0.248, 19.17], [9.155, 1.918, 22.829], [0.55, 5.36, 17.112], [3.907, 8.316, 22.406], [7.405, 1.593, 21.015], [5.655, 1.499, 17.528], [5.656, 5.729, 21.307], [8.886, 0.405, 15.294], [4.044, 2.716, 17.213], [3.674, 5.329, 17.086], [7.533, 5.441, 17.079], [2.156, 7.169, 22.831], [5.652, 8.239, 18.73], [5.655, 0.48, 21.304], [9.156, 7.169, 22.83], [9.135, 0.182, 19.026], [0.552, 0.159, 17.126], [3.904, 4.316, 20.824], [0.448, 9.31, 18.688], [7.406, 9.567, 20.819], [9.23, 6.636, 17.214], [3.904, 9.566, 20.822], [3.834, 0.274, 17.217], [2.154, 9.611, 22.779], [2.156, 0.481, 21.305], [0.407, 6.844, 21.016], [9.156, 0.481, 21.304], [5.656, 1.92, 22.83], [5.656, 4.361, 22.781], [5.663, 2.957, 18.983], [9.183, 5.224, 19.074], [7.406, 3.065, 22.405], [3.906, 1.594, 21.016], [2.169, 2.967, 18.855], [3.906, 6.842, 21.019], [7.404, 4.316, 20.822], [2.153, 4.36, 22.782], [7.278, 4.234, 18.657], [9.156, 5.73, 21.306], [3.869, 9.331, 18.644], [0.296, 4.105, 12.075], [9.65, 6.371, 15.109], [2.174, 1.558, 17.382], [3.946, 4.125, 18.705], [9.156, 4.359, 22.778], [2.112, 0.184, 19.181], [9.109, 1.158, 17.185], [5.657, 9.611, 22.778], [0.514, 4.159, 18.734], [7.369, 9.187, 18.724], [3.906, 3.065, 22.406], [3.884, 3.542, 15.224], [7.182, 10.496, 17.149], [6.479, 3.606, 11.584], [6.974, 6.153, 13.48], [6.531, 0.315, 12.824], [1.603, 9.279, 15.494], [0.52, 7.918, 17.095], [5.528, 6.73, 17.089], [9.899, 1.621, 11.647], [9.796, 10.42, 13.18], [7.579, 2.534, 17.476], [1.376, 7.53, 11.862], [0.58, 4.236, 14.924], [9.116, 8.061, 18.783]]}, "structure_after_r2SCAN": {"cell_angstrom": [10.5, 10.5, 28.0], "elements": "O O O O O Si O Si O O O O Si O Si O Si O Si O O O O Si O Si Si Si O Si O O O Si O Si Si O Si Si O O Si O O Si O Si O O O O O O O Si Si O O O O Si O O O O O O Si O O Si O O O O Hf O Hf Hf Hf Hf O O O O O O O Hf O O O O O O Hf O Hf Hf O O O O O O Hf O O O O Hf O Hf O O O Hf O Hf O O O O Hf O O O O O Hf Hf Hf O O Hf Hf O O Hf O Hf Hf Hf Ca O Na Ca O Na O Ca O Na O Na Ca O", "tags": "11101000101010011001111111101001000111111101001000110011101000000100001011211122222121222121112122121111212211212121222222112212221211111211211211111111111111", "positions_angstrom": [[4.092, 1.875, 10.255], [2.543, 7.476, 9.696], [4.821, 5.378, 14.097], [7.817, 4.798, 7.935], [8.393, 4.235, 12.715], [1.522, 1.25, 6.184], [5.402, 3.393, 7.678], [4.64, 0.647, 6.315], [5.197, 9.451, 14.413], [2.52, 8.545, 5.364], [3.853, 4.88, 9.655], [1.077, 5.396, 6.665], [4.493, 0.511, 9.424], [9.558, 6.74, 7.896], [8.636, 4.002, 6.779], [9.48, 0.956, 9.12], [3.731, 6.425, 10.222], [3.071, 0.876, 6.07], [10.462, 2.067, 8.538], [5.079, 7.199, 9.905], [0.392, 8.28, 13.665], [7.631, 6.92, 9.553], [4.003, 0.961, 12.798], [9.421, 4.943, 11.739], [7.455, 2.124, 10.41], [9.646, 7.296, 13.66], [5.193, 0.452, 13.796], [1.106, 8.886, 6.081], [6.433, 5.784, 11.684], [4.436, 5.568, 5.683], [0.708, 10.421, 5.621], [0.692, 2.896, 9.712], [4.964, 9.688, 5.682], [10.241, 6.297, 6.477], [1.336, 2.779, 5.579], [6.733, 9.938, 11.395], [3.645, 5.108, 13.028], [6.583, 8.365, 11.609], [3.553, 2.144, 11.774], [8.672, 1.187, 10.521], [3.377, 6.194, 11.804], [9.302, 5.024, 10.107], [2.011, 4.146, 6.211], [8.294, 10.179, 11.042], [1.316, 8.785, 7.708], [4.153, 4.334, 8.163], [1.954, 2.054, 11.869], [5.995, 3.208, 6.154], [0.04, 7.7, 5.699], [4.352, 5.691, 7.304], [9.79, 6.465, 12.218], [8.216, 8.076, 13.634], [7.597, 3.036, 6.048], [9.241, 5.176, 5.809], [3.107, 10.107, 9.411], [0.588, 2.652, 11.292], [6.492, 7.016, 10.713], [9.753, 3.099, 7.52], [7.284, 7.634, 16.196], [5.626, 4.54, 5.289], [3.855, 8.33, 7.603], [4.02, 8.399, 5.973], [4.667, 7.1, 5.237], [5.421, 1.825, 5.55], [1.115, 1.322, 7.729], [5.644, 10.295, 10.262], [2.792, 3.655, 7.564], [5.012, 0.698, 7.9], [2.661, 8.774, 8.625], [3.067, 4.83, 5.169], [4.085, 3.584, 12.336], [8.626, 5.834, 8.865], [5.324, 1.51, 15.0], [5.238, 5.068, 18.697], [1.739, 1.502, 22.438], [2.28, 4.837, 13.817], [1.771, 6.37, 17.204], [1.767, 7.763, 18.688], [6.988, 7.9, 22.011], [1.737, 5.314, 20.915], [-0.012, 7.901, 22.013], [-0.012, 2.65, 22.013], [6.989, 6.427, 20.623], [9.987, 2.27, 17.275], [-0.012, 9.152, 20.428], [1.478, 2.174, 15.299], [-0.011, 1.178, 20.623], [5.239, 6.755, 22.437], [-0.011, 3.901, 20.43], [7.157, 9.188, 14.917], [8.736, 9.194, 22.384], [3.16, 7.645, 16.566], [1.75, 5.095, 18.829], [5.215, -0.174, 18.776], [8.737, 1.502, 22.436], [0.146, 4.97, 16.729], [3.489, 7.9, 22.014], [6.987, 1.177, 20.622], [5.286, 1.13, 17.182], [5.237, 5.313, 20.915], [8.52, 0.123, 14.984], [3.613, 2.273, 16.916], [3.239, 4.902, 16.719], [7.165, 5.03, 16.579], [1.738, 6.753, 22.439], [5.239, 7.83, 18.247], [5.237, 0.064, 20.912], [8.738, 6.753, 22.438], [8.75, -0.226, 18.67], [0.166, -0.246, 16.741], [3.486, 3.9, 20.432], [0.056, 8.929, 18.302], [6.988, 9.151, 20.427], [8.842, 6.287, 16.868], [3.486, 9.15, 20.43], [3.371, -0.151, 16.786], [1.736, 9.195, 22.387], [1.737, 0.065, 20.913], [-0.012, 6.428, 20.624], [8.738, 0.065, 20.912], [5.238, 1.504, 22.438], [5.237, 3.945, 22.389], [5.281, 2.586, 18.608], [8.762, 4.846, 18.672], [6.988, 2.649, 22.013], [3.488, 1.178, 20.624], [1.756, 2.592, 18.509], [3.488, 6.426, 20.627], [6.986, 3.9, 20.43], [1.735, 3.944, 22.39], [6.868, 3.891, 18.25], [8.738, 5.314, 20.914], [3.468, 8.937, 18.232], [0.322, 4.077, 12.0], [9.358, 6.12, 14.772], [1.725, 1.198, 17.022], [3.539, 3.726, 18.342], [8.737, 3.943, 22.386], [1.7, -0.203, 18.796], [8.739, 0.785, 16.863], [5.238, 9.195, 22.386], [0.116, 3.779, 18.358], [6.938, 8.777, 18.341], [3.488, 2.649, 22.014], [3.504, 3.19, 14.979], [6.814, 10.107, 16.793], [6.448, 3.626, 11.426], [7.081, 5.642, 13.838], [6.507, 0.278, 12.79], [1.804, 8.967, 15.235], [0.109, 7.526, 16.76], [5.064, 6.324, 16.527], [9.901, 1.592, 11.61], [9.795, 10.308, 13.156], [7.23, 2.156, 17.183], [1.362, 7.39, 11.811], [0.307, 4.01, 14.554], [8.676, 7.665, 18.407]]}, "run_times": ["melt and quench of 2 cells with the learned potential PET-MAD, 64 runs (158 atoms): 2,185 to 5,118 s each on 4 vCPUs (AMD EPYC, Intel Xeon).", "r²SCAN relaxation, 128 runs (158 atoms): 114 to 1,376 s each on 16 vCPUs (AMD EPYC, Intel Xeon).", "HSE06 single point, 4 runs (158 atoms): 381 to 628 s each on 16 vCPUs (AMD EPYC)."]}